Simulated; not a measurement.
{"formula": "Y2MgCu2", "space_group": "C2/c", "property": "plasma frequency and Fermi velocity", "method": {"name": "r²SCAN", "program": "The DFT code and BoltzTraP2 26.3.1", "known_error": "In our tests on 28 metals, its plasma frequencies missed the measured ones by 13% in the median and were mostly too high, most of all in the magnets Fe and FeSn, at 1.7 and 2.6 times the measured."}, "notes": ["BoltzTraP2 interpolated the bands from 5612 irreducible k-points. The sums over the Fermi surface are at 300 K, without spin–orbit coupling. The plasma frequency is Drude's, unscreened. All electrons are taken to have one mean free path λ, which isn't calculated. Correlations that make electrons heavier are left out."], "values": {"plasma_frequency_eV": 3.26, "rms_fermi_velocity_1e5_m_per_s": 3.45, "resistivity_times_mean_free_path_1e-16_ohm_m2": 17.2, "lowest_plasma_frequency_eV": 2.89, "highest_plasma_frequency_eV": 3.79, "resistivity_times_mean_free_path_along_best_axis_1e-16_ohm_m2": 13.9, "resistivity_times_mean_free_path_along_worst_axis_1e-16_ohm_m2": 20.7}, "structure": {"cell": {"a": 10.031, "b": 5.476, "c": 8.109, "beta": 105.43}, "sites": [["Y", "8f", 0.1463, 0.1674, 0.1462], ["Mg", "4e", 0, 0.6584, 0.25], ["Cu", "8f", 0.1424, 0.3429, 0.4996]], "relaxed_in": "r²SCAN", "starting_structure": "a calculated one from the Alexandria database"}, "ground_state": {"method": "r²SCAN", "program": "dft", "energy_above_hull_meV_per_atom": 50, "magnetic_order": "none"}, "notes_on_the_results": {"notes": ["The plasma frequency is 3.79 eV at 10° from [10−1], 3.03 at 22° from the normal to the ab plane and 2.89 along b, with a root mean square of 3.26. On their own k-mesh, these sums have 0.73 states per eV and atom at the Fermi level.", "The resistivity times λ is 13.9 × 10⁻¹⁶ Ω m² at 10° from [10−1], 18.4 at 23° from [101] and 20.7 along b, with a harmonic mean of 17.2.", "The remaining notes are on the crystal's structure and ground state.", "The crystal lies 50 meV per atom above another structure of this formula, a measured one (COD 7222594) in space group P4/mbm."]}, "run_times": {"this_property": ["r²SCAN single point with band energies, 14 runs (10 atoms, 200 k-points): from 20 s (bands at 115 k-points) to 95 s (bands at 1,122 k-points) on 16 vCPUs (Intel Xeon), summing to 9.3 min.", "BoltzTraP2, band interpolation and Boltzmann transport, 4 runs (10 atoms, 8 bands): from 4 s (115 irreducible k-points) to 25 s (2,100 irreducible k-points) on 4 vCPUs (AMD EPYC), summing to 38 s.", "BoltzTraP2, band interpolation and Boltzmann transport (10 atoms, 8 bands, 5,612 irreducible k-points): 86 s on 32 vCPUs (Intel Xeon).", "Together these used 3.3 vCPU-hours."]}}